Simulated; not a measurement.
{"formula": "ZrH2", "space_group": "Fm-3m", "property": "relaxed structure and formation energy", "method": {"name": "r²SCAN", "program": "dft", "known_error": "On compounds other than oxides and halides in our tests, it missed measured formation enthalpies by 0.06 eV per atom and volumes by 1.6% on average. Its competing phases and elements may have used any of our builds. Put on one zero, their energies agreed within 0.13 meV per atom in nine of ten, but about one magnetic run in fifty ended in another state."}, "notes": ["A learned potential took the relaxation's first steps, and DFT finished it. No distortion of lower symmetry was looked for, except any that an order of spins or orbitals brings, so the crystal may be unstable against one.", "The hull is built from a list of measured and predicted phases of these elements, in the same method. Most of those were relaxed by a learned potential and then loosely by DFT, which in a few left the potential's cell as it was.", "In our tests the cohesive energies of 22 transition metals missed by 0.4 eV per atom on average, and a compound carries its elements' errors in proportion.", "The states at the Fermi level are averaged over about 0.1 eV.", "The formation energy leaves out zero-point energy, which matters with so much hydrogen.", "The formation energy is relative to ω-Zr (lower in r²SCAN than its usual form) and H₂ molecules.", "A real form can lie above another if it is made at high pressure or temperature. DFT can also misrank two forms, as r²SCAN puts rutile above anatase, and hcp Co above bcc."], "caution": "Some of these results are doubtful; see the notes after them.", "structure": {"cell": {"a": 4.799}, "sites": [["Zr", "4a", 0, 0, 0], ["H", "8c", 0.25, 0.25, 0.25]], "relaxed_in": "r²SCAN", "before_relaxation": {"source": "a calculated one from the Materials Project", "space_group": "Fm-3m", "cell": {"a": 4.818}, "sites": [["Zr", "4a", 0, 0, 0], ["H", "8c", 0.25, 0.25, 0.25]]}}, "values": {"formation_energy_eV_per_atom": -0.623, "energy_above_hull_meV_per_atom": 10, "cohesive_energy_eV_per_atom": 4.08, "band_gap_eV": 0.0, "states_at_fermi_level_per_eV_per_atom": 0.52, "unenhanced_sommerfeld_coefficient_mJ_per_K2_per_mol_of_atoms": 1.22, "density_g_per_cm3": 5.61, "volume_Å3_per_atom": 9.21, "magnetic_order": "none", "list_of_orders": [{"order": "parallel spins", "energy_meV_per_magnetic_atom": -1.1}, {"order": "no moments", "energy_meV_per_magnetic_atom": 0}], "dimensions_of_bonding": 3, "is_polar": false, "nearest_neighbours_Å": {"Zr–H": 2.08}, "neighbours": {"Zr": "8 H at 2.08 Å and 12 Zr at 3.39 Å [ZrH₈ cube]", "H": "4 Zr at 2.08 Å"}, "lowest_mixture_of_other_formulas": [{"formula": "Zr4H7", "space_group": "P-43m", "share_of_atoms": 0.611, "formation_energy_eV_per_atom": -0.602, "structure_is_by_analogy": true}, {"formula": "Zr2H5", "space_group": "R-3m", "share_of_atoms": 0.389, "formation_energy_eV_per_atom": -0.532, "structure_is_from": "OQMD"}], "energy_above_that_mixture_meV_per_atom": -48}, "measured": ["Measured at an unlisted temperature, in space group I4/mmm: a = 3.506 Å and c = 4.455 Å (Riabov et al., Journal of Alloys and Compounds 296, 312, 2000; COD 1521837). That crystal had deuterium in place of hydrogen. The relaxed volume is 0.9% larger. The relaxed crystal is more symmetric than the measured one: its cell's shape differs by strains of up to 7.1%.", "The measured enthalpy of formation is −0.574 eV per atom, at 298 K, by solution calorimetry, for the crystal whose published structure has space group I4/mmm (Turnbull, Australian Journal of Chemistry, 1964).", "The measured heat capacity is 10.33 J/(K·mol of atoms), at 298 K, from a thermochemical table, for the crystal whose published structure has space group I4/mmm (quoted by the CRC Handbook of Chemistry and Physics, 2000).", "The measured standard entropy is 11.67 J/(K·mol of atoms), at 298 K, from a thermochemical table, for the crystal whose published structure has space group I4/mmm (quoted by the CRC Handbook of Chemistry and Physics, 2000).", "The measured linear thermal expansion is 9.3 × 10⁻⁶/K, from 297 to 573 K, by X-ray diffraction, on a polycrystal, for the crystal whose published structure has space group I4/mmm (Kempter et al., Journal of Chemical Physics, 1960). Expansion usually quickens as a crystal warms, so a value that takes in higher temperatures tends to lie above the one at 300 K.", "A measured enthalpy of formation is usually for about 298 K, and from the elements in their standard states. It includes zero-point motion and the heat that the compound and its elements take up from 0 K, which a calculated formation energy leaves out.", "Measured on ZrH2 (I4/mmm): cohesive energy 4.19 eV per atom.", "Measured on ZrH2 (fct, I4/mmm): density 5.61 g/cm³.", "Measured on ZrH2 (I4/mmm): density 5.6 g/cm³ (298 K).", "Measured on ZrH2 (I4/mmm): density 5.47 g/cm³.", "Measured on ZrH2 (I4/mmm): formation enthalpy -40.4 kcal/mol (single crystal, 298.15 K).", "Measured on ZrH2 (I4/mmm): formation enthalpy -40.4 kcal/mol, or -0.584 eV/atom (single crystal, 298.15 K).", "Measured on ZrH2 (I4/mmm): formation enthalpy -165 kJ/mol (298 K).", "Measured on ZrH2 (I4/mmm): volume 9.09 Å³/atom (diffraction).", "Measured on ZrH2 (I4/mmm): volume 9.13 Å³/atom (diffraction)."], "notes_on_the_results": {"notes": ["In a separate calculation of its elastic constants at 0 K, a strain lowered the structure's energy, so it came out mechanically unstable. These values are for it undistorted.", "Through its 8 H, Zr shares edges with 12 Zr.", "The crystal lies 10 meV per atom above another structure of this formula, a measured one (COD 1521837) in space group I4/mmm. That structure has a formation energy of −0.633 eV per atom and 9.1 Å³ per atom, and is listed with 3 atoms in its primitive cell. On its own mesh of k-points, that structure's gap is zero in r²SCAN.", "The relaxed crystal is itself among the listed phases, one from the Materials Project, and the Materials Project or the COD lists a sample in its space group.", "This is the lowest state found from two collinear starts. The list's distances and energies, per Zr, are from rougher runs with fewer k-points, on the structure relaxed from parallel spins. With the two compared states relaxed and with the full k-points, none of them keeps its moments."]}, "run_times": {"relaxation_and_ground_state": ["The learned potential PET-MAD, first guess at the structure, which DFT may not use (3 atoms): 21 s on 4 vCPUs (AMD EPYC).", "r²SCAN single point, 4 runs (3 atoms): from 4 s (11×11×11 k-mesh, spin-polarised, light settings) to 6 s (7×7×7 k-mesh, spin-polarised) on 4 vCPUs (AMD EPYC), summing to 20 s.", "r²SCAN relaxation, 2 runs (3 atoms): 7 s (11×11×11 k-mesh, 6 steps) and 9 s (20×20×20 k-mesh, 5 steps) on 4 vCPUs (AMD EPYC).", "r²SCAN relaxation, 2 runs (3 atoms, 20×20×20 k-mesh, spin-polarised, 5 steps): 8 to 9 s each on 16 vCPUs (AMD EPYC).", "r²SCAN single point with band energies (3 atoms, 12×12×12 k-mesh, bands at 232 k-points): 6 s on 4 vCPUs (AMD EPYC).", "Together these used 8.7 vCPU-minutes."]}}